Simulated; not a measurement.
{"property": "adsorption energy", "adsorbate": "HNMe2", "adsorbate_name": "dimethylamine", "adsorbate_formula": "C2H7N", "surface": "bare rutile TiO₂(110)", "series": ["Adsorption of HNMe2 on the bare (110) faces of rutile oxides, changing the metal", "Adsorption of HNMe2 on bare TiO₂ and SrTiO₃, changing the form and face", "Adsorption of HNMe2 on rutile TiO₂(110), changing how the surface is ended"], "definition": "The energy of the slab with one adsorbate, less those of the relaxed clean slab and the free adsorbate, so that a negative one means binding. It has no zero-point, thermal or spin–orbit term.", "method": "Plane-wave PAW DFT, with a dipole correction and Gaussian smearing of 0.01 eV, extrapolated to none. r²SCAN+rVV10 relaxed the slabs at a cutoff of 570 eV with a shifted 2×2 mesh. rev-vdW-DF2, RPBE-D3, HSE06-D3 and ωB97M-V are self-consistent single points on those structures, at 510 eV (570 for ωB97M-V). D3 is the dftd3 library's, with zero damping for RPBE and Becke–Johnson damping for HSE06. The free adsorbate is in a box, at Γ, relaxed from a conformer that the learned potential OrbMol chose. The DFT code's cutoffs are the middle of a smooth edge, and its single points have its search for lower electronic states. The slab's runs have no spin, and that with the adsorbate was tested for a magnetic state.", "slab": "The slab was cut from the bulk crystal, with 3 trilayers, of which the lowest is held. Its back has split water, which stands in for the crystal below. Its cell has 78 O, 12 H and 36 Ti, and one adsorbate on one side, which is 0.87 per nm².", "search": "The learned potential PET-MAD with D3 proposed poses from 80 starts and 48 further moves. DFT took a few steps in 6 trials, and went on to relax 3. The search was for the whole molecule, and didn't look for its reactions, whose products may lie much lower. Starts were put in contact, so a barrier may lie between the gas and a structure here.", "known_errors": "Against 25 measured energies of small molecules on bare MgO, TiO₂ and ZnO, r²SCAN+rVV10 passed our check. It missed them by 0.12 eV on average (20% of their mean), always binding too strongly, and changes between like cases by 0.08 eV (23%). The other methods' errors in the energies were 9% in rev-vdW-DF2, 17% in RPBE-D3, 24% in HSE06-D3 and 19% in ωB97M-V. In 76 adsorptions of molecules on silicon and, less often, its oxide and nitride, mostly weak ones, the mean differences from our values corrected to CCSD(T) were 8% (0.05 eV) for r²SCAN+rVV10, 10% for rev-vdW-DF2, 12% for ωB97M-V, 15% for RPBE-D3 and 17% for HSE06-D3. In 70 random cases, two searches that were at least as thorough as this one differed by over 0.05 eV in five (by up to 1.2 eV, or about 50%), and in a sixth only one of them found a minimum with the molecule whole. So a lower structure is missed in a few per cent or more. In 25 cases, 1.3 to 2 times the area moved the energy by 0.02 eV on average (1%), and 0.19 at most. In 27 cases on nine crystalline faces, a slab half as thick again moved it by 0.01 eV on average (1%) and 0.08 at most, but on rutile TiO₂(110) the thickness moved it by up to 0.3 eV (12%).", "notes": ["Binding on this face swings with the number of layers. On the bare slab, split water is bound about 0.1 eV (8%) more strongly than the mean for six and seven layers, and NH₃ within 2% of it. The slab's highest filled level lies in its lower half, about 0.3 eV inside the upper half's gap."], "adsorption_energy_eV": {"r²SCAN+rVV10": -1.77, "rev-vdW-DF2": -1.59, "RPBE-D3": -1.62, "HSE06-D3": -1.8, "ωB97M-V": -1.82}, "agreement": "The 5 functionals agree on the sign. They span 0.23 eV, or 13% of r²SCAN+rVV10's value.", "log10_of_the_desorption_rate_per_s": {"about": "Only an estimate, which takes the binding energy for the barrier. Its prefactor of 1e16 per second is assumed, and could be off by two or three powers of ten. Each 0.1 eV of error in the energy is about another, and r²SCAN+rVV10 mostly binds too strongly, so the true rate is probably higher, and may lie outside the range. A reaction may come first.", "150 °C": {"r²SCAN+rVV10": -5, "range_over_the_functionals": [-6, -3]}, "300 °C": {"r²SCAN+rVV10": 0, "range_over_the_functionals": [0, 2]}}, "in_r²SCAN+rVV10": {"geometry": {"about": "A bond here is a distance within 0.4 Å of the sum of two covalent radii, or 0.3 Å with H.", "binding": "Its N is bonded to 1 Ti of the surface. It donates 1 hydrogen bond.", "bonds_to_the_surface": {"adsorbate N (which had bonds to 2 C and 1 H) to surface Ti (which had bonds to 5 O)": {"ang": [2.25], "bond_index_ICOBI": [0.37]}}, "hydrogen_bonds_ang": [{"adsorbate N–H···O": 2.08}], "height_of_its_lowest_N_over_the_outermost_O_ang": 0.95, "its_most_changed_bonds_free_and_adsorbed_ang": {"C–N": [[1.452, 1.474], [1.452, 1.474]], "N–H": [[1.012, 1.025]]}, "angles_free_and_adsorbed_deg": {"at its bonded N": [[109.4, 109.4, 112.1], [107.9, 108.1, 110.5]]}, "largest_move_in_the_slab_but_for_H_ang": {"Ti": 0.16}, "shortest_distance_to_its_periodic_images_ang": 7.32}, "parts_of_the_energy_eV": {"straining_the_slab": 0.33, "straining_the_adsorbate": 0.04, "joining_the_two_in_those_shapes": -2.14}, "rVV10's_term_within_the_whole_eV": -0.35, "bader_charges_e": {"net_on_the_adsorbate's_atoms": 0.14, "at_its_closest_bonds_before_and_after": {"adsorbate N (which had bonds to 2 C and 1 H)": [-1.03, -1.11], "surface Ti (which had bonds to 5 O)": [2.33, 2.35]}}, "dipole_of_the_free_adsorbate_debye": 0.97, "shift_of_the_vacuum_level_on_adsorption_eV": -0.87, "structure": {"about": "In Å, from the slab's nearest atom, with z along the outward normal.", "cell_ang": [[10.972, 0.0, 0.0], [3.312, 10.46, 0.0], [0.0, 0.0, 31.0]], "adsorbate": ["C -2.94 2.01 1.67", "N -1.69 2.33 0.95", "C -0.95 3.40 1.65", "H -3.38 1.11 1.25", "H -2.74 1.82 2.73", "H -3.64 2.84 1.57", "H -1.10 1.49 0.95", "H 0.05 3.49 1.22", "H -0.84 3.15 2.71", "H -1.49 4.34 1.55"], "nearest_atoms_of_the_slab": ["O 0.00 0.00 0.00", "Ti -1.88 2.56 -1.27", "O -2.36 0.67 -1.18", "O 0.08 2.45 -1.19", "O -1.39 4.43 -1.14", "O -3.80 2.66 -1.14", "O -3.77 5.14 0.00", "Ti 0.51 4.30 -1.46", "Ti -4.26 0.81 -1.46", "O -1.41 6.91 0.01", "O -6.16 3.43 0.01", "Ti -1.15 -0.94 -1.08", "Ti 1.25 0.81 -1.09", "O 2.41 1.70 0.00", "Ti -4.99 4.31 -1.08", "O -2.34 -1.79 0.00", "Ti -2.60 6.06 -1.08", "O 2.43 4.19 -1.12", "O -4.73 -1.05 -1.12", "O -6.17 0.92 -1.10", "O 0.99 6.16 -1.10"]}}, "orbital_levels_from_the_vacuum_eV": {"about": "A thin slab's edges differ from a thick crystal's, and may be those of either face. An empty level within 1.2 eV of the vacuum is left out.", "r²SCAN+rVV10": {"clean_slab_over_the_whole_zone": {"highest_filled": -7.53, "lowest_empty": -5.3}, "free_adsorbate": {"highest_filled": -5.28}, "clean_slab_on_the_mesh": {"highest_filled": -7.59, "lowest_empty": -5.22}, "with_the_adsorbate_on_the_mesh": {"highest_filled": -6.73, "lowest_empty": -4.34, "shares_of_those_on_the_adsorbate": [0.0, 0.0]}}, "HSE06": {"clean_slab_over_the_whole_zone": {"highest_filled": -8.26, "lowest_empty": -4.88}, "free_adsorbate": {"highest_filled": -6.07}, "clean_slab_on_the_mesh": {"highest_filled": -8.33, "lowest_empty": -4.82}, "with_the_adsorbate_on_the_mesh": {"highest_filled": -7.46, "lowest_empty": -3.94, "shares_of_those_on_the_adsorbate": [0.0, 0.0]}}}, "runs_below": "They are those on the slab with its adsorbate, and any that ran out of memory. The references' had like inputs, and are left out with their warnings. The first steps were stopped after six on purpose, which the DFT code can call a failure.", "run_times": ["search for poses with the learned potential PET-MAD-S 1.6.0 and D3 (136 atoms): 1,595 s on 16 vCPUs (AMD EPYC).", "r²SCAN+rVV10 first steps from several poses in the DFT code, 2 runs (136 atoms): 621 to 1,320 s each on 8 vCPUs (AMD EPYC).", "r²SCAN+rVV10 relaxation, 3 runs (136 atoms): 770 to 1,100 s each on 8 vCPUs (AMD EPYC).", "r²SCAN+rVV10 single point (136 atoms): 521 s on 16 vCPUs (AMD EPYC).", "rev-vdW-DF2 and RPBE single points (136 atoms): 162 s on 8 vCPUs (AMD EPYC).", "HSE06 single point (136 atoms): 33 s on one H200.", "ωB97M-V single point (136 atoms): 71 s on one H200."]}